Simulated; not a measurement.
{"formula": "Ag5PTe6", "space_group": "C2/m", "property": "orbital make-up of the electronic states", "method": {"name": "r²SCAN+rVV10, with Löwdin's projections of the states", "program": "our DFT code", "known_error": "In our tests on 61 crystals, our DFT code and VASP agreed within 0.05 eV on a centre and 1 point on a share nine times in ten, but another choice of orbitals often changes a share by 10 to 60% of itself, and typically moves a centre by 0.1 eV, or by 0.3 for an early metal's d and 0.7 for a metal's p."}, "notes": ["Our DFT code projects the states on free atoms' orbitals, made orthogonal by Löwdin's method, and our own script averages over energy, so counts and shares are approximate.", "A shell's centre is the mean energy of the middle 80% of its filled states, over all its element's atoms, and its marks are the means around their 10% and 90% points. Its count includes its share of the bonds, so a formally empty shell has one too.", "Energies are from the Fermi level, and states are counted down to −12 eV, or −17 for P 3p, Te 5s and Te 5p. A shell may have gaps between its marks, so its centre is a mean and needn't be a level. Weight in a distant band can pull a mark far out, and the centre too.", "Densities of states are of both spins, and are converged to about 5%, except beside narrow peaks and in dips. Those at the Fermi level are averaged over about 0.1 eV, so beside a steep edge they take in its tail.", "The rest of the states lies in shells that aren't named, such as most elements' outer s, or in no orbital, as between the atoms. Most metals' empty p shells aren't projected on, so their neighbours' counts and shares take in part of that weight.", "These states are calculated without spin–orbit coupling, which would split Te 5p."], "values": {"filled_shells": {"Ag 4d": {"electrons_per_atom": 9.8, "centre_eV": -4.59, "lower_mark_eV": -5.5, "upper_mark_eV": -3.3}, "P 3p": {"electrons_per_atom": 3.2, "centre_eV": -4.21, "lower_mark_eV": -9.6, "upper_mark_eV": -1.5}, "Te 5s": {"electrons_per_atom": 1.9, "centre_eV": -11.39, "lower_mark_eV": -12.6, "upper_mark_eV": -6.5}, "Te 5p": {"electrons_per_atom": 4.4, "centre_eV": -3.01, "lower_mark_eV": -5.7, "upper_mark_eV": -0.6}}, "states_at_the_fermi_level_per_eV_per_atom": 0.48, "mean_states_per_eV_per_atom_in_ranges_from_the_fermi_level": {"−1.5 to 0 eV": 0.56, "−0.3 to 0 eV": 0.5, "0 to 0.3 eV": 0.47, "0 to 1.5 eV": 0.27}, "shares_at_the_fermi_level_percent": {"Te 5p": 74, "Ag 4d": 13, "P 3p": 3, "Te 5s": 1, "the rest": 9}, "states_at_the_fermi_level_per_eV_per_atom_of_its_element": {"Ag 4d": 0.15, "P 3p": 0.15, "Te 5s": 0.014, "Te 5p": 0.7}}, "structure": {"cell": {"a": 7.126, "b": 12.232, "c": 7.085, "beta": 110.23}, "sites": [["Ag", "2a", 0, 0, 0], ["Ag", "4g", 0, 0.3392, 0], ["Ag", "4h", 0, 0.1707, 0.5], ["P", "2d", 0, 0.5, 0.5], ["Te", "4i", 0.2457, 0, 0.725], ["Te", "8j", 0.2331, 0.3384, 0.7546]], "relaxed_in": "r²SCAN+rVV10", "starting_structure": "a calculated one from the Alexandria database"}, "ground_state": {"method": "r²SCAN+rVV10", "program": "our DFT code", "energy_above_hull_meV_per_atom": 61, "magnetic_order": "none"}, "notes_on_the_results": {"notes": ["Within 1.5 eV of the Fermi level the density of states, per eV and atom and averaged over about 0.1 eV, is highest (0.62) at −0.95 eV. Within 1.5 eV of the Fermi level it is lowest (0.023) at +1.05 eV."]}, "run_times": {"this_property": ["Our DFT code, r²SCAN+rVV10 single point with density of states (12 atoms, 6×6×6 k-mesh, 1,210-point k-mesh for the density of states): 70 s on 16 vCPUs (Intel Xeon)."]}}